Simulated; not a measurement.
{"material": "5 layers of WSe₂, stacked as AbA BcB CbC BcB CbC", "series": ["5 layers of WSe₂: the stacking changes"], "method": "Plane-wave PAW DFT in VASP, with static nuclei and a dipole correction, for a free-standing stack. It's relaxed in r²SCAN+rVV10 at 380 eV and 12×12 k-points, and again in each of rev-vdW-DF2, optB86b-vdW and LDA, on that method's own lattice. The lattice is the lone layer's. HSE06-D3(BJ) gives single points on the r²SCAN+rVV10 structures, at 350 eV and 6×6 k-points. Levels are generalised Kohn–Sham ones, on the mesh and the lines of symmetry, or for HSE06 on its mesh and at the main method's edges and valleys. Spin–orbit coupling is left out unless it's named, and starts with spin were tried in r²SCAN+rVV10. Each layer's type of structure is assumed, and it may never have been made in that form. The stacking is chosen, and keeps its threefold symmetry. It needn't be the lowest. The FFT grids are set by hand, so that compared runs share them, and VASP warns wherever one is under its accurate size.", "definitions": "A stacking's letters are its planes' sites from the bottom, with capitals for the anions and a space between layers. Two layers are parallel if the sites run the same way from the first plane of each to its second. The binding energy is against the layers alone on the same lattice, per area of one interface, and a spacing is between the facing planes of atoms. The potential's step is the electrostatic potential in the vacuum above less that below, and so is positive where the dipole points up. An electron's vacuum level is that much higher below than above. The polarisation is the dipole per area, which is ε₀ times the step. The moved electrons are those that cross the middle of a gap as the layers are put together.", "known_errors": ["Against measurements, r²SCAN+rVV10's mean absolute error, as a share of their mean, is 16% for the steps of BN's and four dichalcogenides' parallel stacks of 2 to 6 layers (chiefly Wang et al., arXiv:2108.07659, and Cao et al., arXiv:2407.20303; 14 values, mostly too low; 18% in changes between like cases, with 13 of 16 the right way; mark met); 0.3% for hexagonal layers' lattice constants, against their bulk crystals' (11 values, mostly too high; 2.2% in changes between like cases, with 53 of 53 the right way; mark met); 1.6% for the distances between layers' middles, against their bulk crystals' (13 values, mostly too high; 3.4% in changes between like cases, with 67 of 67 the right way; mark met). The marks are our own, and were set beforehand.", "r²SCAN+rVV10's steps are 10% off measured ones in bilayers and 20% in thicker stacks, for BN and dichalcogenides. It puts MoS₂'s above those of WS₂, MoSe₂ and WSe₂, where the one study of all four puts it lowest.", "The LDA has no long-range dispersion. Its binding energies in an early sample of bilayers differ from r²SCAN+rVV10's by 34% (144 cases, mostly below, and 50% at worst).", "Band edges and gaps weren't checked against measurements. These methods' gaps, HSE06's included, are usually under a free layer's quasiparticle gap."], "layers": [{"layer": "WSe₂", "structure": "trigonal prismatic (H)", "r²SCAN+rVV10": {"own_lattice_constant_A": 3.303, "strain_percent": 0.0, "size_of_its_own_step_V": 0.0}}], "each_layer_against_the_one_below": ["parallel", "antiparallel", "antiparallel", "antiparallel"], "lattice_constant_A": {"r²SCAN+rVV10": 3.303, "rev-vdW-DF2": 3.299, "optB86b-vdW": 3.297, "LDA": 3.252}, "binding_energy_meV_per_A2": {"r²SCAN+rVV10": 22.37, "LDA": 13.18}, "spacings_from_the_bottom_A": {"r²SCAN+rVV10": [3.281, 3.26, 3.261, 3.268], "rev-vdW-DF2": [3.185, 3.178, 3.179, 3.178], "optB86b-vdW": [3.198, 3.189, 3.19, 3.189], "LDA": [3.082, 3.073, 3.075, 3.067]}, "potential's_step_mV": {"r²SCAN+rVV10": -47.6, "rev-vdW-DF2": -53.3, "optB86b-vdW": -50.8, "LDA": -66.2, "HSE06-D3(BJ)": -44.9}, "methods_agree_on_its_sign": "yes", "polarisation_pC_per_m": {"r²SCAN+rVV10": -0.421, "rev-vdW-DF2": -0.472, "optB86b-vdW": -0.45, "LDA": -0.586, "HSE06-D3(BJ)": -0.398}, "rise_of_the_mean_potential_at_the_atoms_from_each_layer_to_the_next_mV": {"r²SCAN+rVV10": [-39.3, -0.5, -0.3, -7.2], "rev-vdW-DF2": [-41.9, -1.0, -0.1, -9.7], "rev-vdW-DF2 with spin–orbit coupling": [-41.7, -1.3, -0.1, -9.3], "optB86b-vdW": [-40.3, -1.0, -0.1, -8.8], "LDA": [-50.7, -1.5, 0.1, -13.1], "HSE06": [-36.3, -0.4, -0.2, -7.5]}, "electrons_moved_up_across_each_gap_1e12_per_cm2": {"r²SCAN+rVV10": [1.33, -0.02, 0.0, 0.09]}, "gap_eV": {"r²SCAN+rVV10": 1.223, "rev-vdW-DF2": 1.034, "rev-vdW-DF2 with spin–orbit coupling": 0.94, "optB86b-vdW": 1.059, "LDA": 0.945, "HSE06": 1.614}, "valence_and_conduction_edges_against_the_vacuum_above_eV": {"r²SCAN+rVV10": [-5.072, -3.85], "rev-vdW-DF2": [-5.095, -4.061], "rev-vdW-DF2 with spin–orbit coupling": [-5.04, -4.1], "optB86b-vdW": [-5.057, -3.999], "LDA": [-5.072, -4.127], "HSE06": [-5.247, -3.633]}, "their_places": {"r²SCAN+rVV10": ["Γ, with 4%, 24%, 39%, 27% and 6% on the layers from the bottom", "0.53 of the way from Γ to K, with 8%, 22%, 34%, 27% and 10% on the layers from the bottom"], "rev-vdW-DF2 with spin–orbit coupling": ["Γ, with 4%, 24%, 38%, 27% and 6% on the layers from the bottom", "0.56 of the way from Γ to K, with 21%, 32%, 19%, 23% and 5% on the layers from the bottom"], "HSE06": ["Γ, with 4%, 24%, 38%, 27% and 6% on the layers from the bottom", "0.53 of the way from Γ to K, with 8%, 22%, 34%, 27% and 10% on the layers from the bottom"]}, "r²SCAN+rVV10_structure": {"cell_A": [[2.8606, -1.6516, 0.0], [2.8606, 1.6516, 0.0], [0.0, 0.0, 44.0]], "fractional_positions": {"Se": "0.0000 0.0000 0.1619; 0.0000 0.0000 0.2377; 0.3333 0.3333 0.3122; 0.3333 0.3333 0.3880; 0.6667 0.6667 0.4621; 0.6667 0.6667 0.5380; 0.3333 0.3333 0.6121; 0.3333 0.3333 0.6879; 0.6667 0.6667 0.7622; 0.6667 0.6667 0.8380", "W": "0.3333 0.3333 0.1997; 0.6667 0.6667 0.3501; 0.3333 0.3333 0.5000; 0.6667 0.6667 0.6500; 0.3333 0.3333 0.8001"}}, "run_times": ["r²SCAN+rVV10 relaxation in VASP, 3 runs (3 atoms): 64 to 112 s each on 8 vCPUs (AMD EPYC).", "r²SCAN+rVV10 relaxation in VASP (15 atoms): 915 s on 16 vCPUs (Intel Xeon).", "r²SCAN+rVV10 single point and bands in VASP (15 atoms): 423 s on 32 vCPUs (AMD EPYC).", "rev-vdW-DF2 relaxation in VASP, 2 runs (3 atoms): 71 to 74 s each on 8 vCPUs (AMD EPYC).", "rev-vdW-DF2 relaxation in VASP (15 atoms): 328 s on 16 vCPUs (Intel Xeon).", "rev-vdW-DF2 single point and bands in VASP (15 atoms): 238 s on 16 vCPUs (Intel Xeon).", "rev-vdW-DF2 single point and bands with spin–orbit coupling in VASP (15 atoms): 1,270 s on 32 vCPUs (AMD EPYC).", "optB86b-vdW relaxation in VASP, 2 runs (3 atoms): 71 to 81 s each on 8 vCPUs (AMD EPYC, Intel Xeon).", "optB86b-vdW relaxation in VASP (15 atoms): 420 s on 16 vCPUs (AMD EPYC).", "optB86b-vdW single point and bands in VASP (15 atoms): 331 s on 16 vCPUs (AMD EPYC).", "LDA relaxation in VASP, 2 runs (3 atoms): 26 to 29 s each on 8 vCPUs (AMD EPYC).", "LDA relaxation in VASP (15 atoms): 642 s on 16 vCPUs (AMD EPYC).", "LDA single point and bands in VASP (15 atoms): 152 s on 16 vCPUs (AMD EPYC).", "r²SCAN+rVV10 single points with spin in VASP (15 atoms): 1,766 s on 16 vCPUs (AMD EPYC).", "r²SCAN+rVV10 single points of the layers, together and alone, in VASP (15 atoms): 617 s on 16 vCPUs (Intel Xeon).", "HSE06-D3(BJ) single point in VASP (15 atoms): 1,150 s on 32 vCPUs (AMD EPYC)."]}